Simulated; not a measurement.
{"formula": "La3YO6", "space_group": "R-3", "property": "surface energy and band edges", "of": {"face": "(1 0 -1 1)", "terminations": ["O, with La at 0.27 Å beneath it as cut", "O, with La at 0.38 Å beneath it as cut"]}, "method": {"name": "r²SCAN on a slab", "program": "dft"}, "notes": ["The cut breaks 12.1 La–O (2.37 to 2.52 Å) and 2.0 Y–O (2.27 Å) bonds per nm², for the two new faces together.", "The slab's two sides differ, so its energy and stress are their means, and any pair of numbers is in the order of the terminations.", "The slab is bare and stoichiometric. A learned potential (PET-OMat) chose its cut.", "The remaining notes are on the crystal's structure and ground state.", "The gap in r²SCAN is typically 20 to 30% too narrow, by our tests."], "caution": "Some of these results are doubtful; see the notes after them.", "structure": {"cell": {"a": 10.145, "c": 11.787}, "sites": [["La", "18f", 0.0384, 0.2661, 0.2089], ["Y", "3a", 0, 0, 0], ["Y", "3b", 0, 0, 0.5], ["O", "18f", 0.0274, 0.1845, 0.8776], ["O", "18f", 0.0303, 0.2121, 0.4056]], "relaxed_in": "r²SCAN", "starting_structure": "a calculated one from the Alexandria database", "slab": {"atoms": 60, "thickness_A": 21.1, "surface_cell": {"a": 7.05, "b": 7.05, "gamma": 92.0}}}, "values": {"mean_surface_energy_J_per_m2": null, "ionisation_energy_eV": null, "electron_affinity_eV": null}, "ground_state": {"method": "r²SCAN", "program": "dft", "energy_above_hull_meV_per_atom": 4, "magnetic_order": "none"}, "notes_on_the_results": {"notes": ["As cut, the slab has an electric field inside, from a polar cut or from charge that passes between its sides, and it wasn't relaxed. Another termination of this face needn't have one. Such a field tilts a slab's levels, and makes its energy depend on its thickness. So its figures are unreliable, and none is given as a value.", "The remaining notes are on the crystal's structure and ground state.", "Learned potentials relaxed some other structures of this formula and put them higher, and DFT didn't calculate them, so one may still be lower."], "on_the_method": {"known_error": "None applies, since it gives no value."}}, "run_times": {"this_property": ["The learned potential PET-OMat, first guess at the structure, which DFT may not use (20 atoms): 8 s on 4 vCPUs (AMD EPYC).", "The learned potential PET-OMat, screening and relaxations of candidate slabs, 3 runs (at most 128 atoms): from 70 s (1 face) to 5.0 min (14 faces) on 16 vCPUs (Intel Xeon), summing to 7.6 min.", "r²SCAN relaxation in a fixed cell (100 atoms, 3 k-points, cell with vacuum, 6 steps): 5 s on one H100 GPU.", "r²SCAN relaxation in a fixed cell, 5 runs (cell with vacuum): from 74 s (80 atoms, 6 k-points, 8 steps) to 6.2 min (180 atoms, 4 k-points, 8 steps) on 16 vCPUs (AMD EPYC), summing to 14 min.", "r²SCAN single point, 16 runs: from 8 s (40 atoms, 24 k-points) to 4.1 min (60 atoms, 64 k-points, cell with vacuum) on 16 vCPUs (AMD EPYC), summing to 21 min.", "r²SCAN single point, 2 runs (20 atoms): 19 s (36 k-points) and 21 s (33 k-points) on 4 vCPUs.", "r²SCAN single point with band energies, 3 runs (cell with vacuum): from 3.0 min (160 atoms, 3 k-points, bands at 11 k-points) to 6.0 min (180 atoms, 4 k-points, bands at 14 k-points) on 16 vCPUs (AMD EPYC), summing to 12 min.", "r²SCAN single point with band energies (20 atoms, 3×3×3 k-mesh, bands at 1 k-point): 7 s on 4 vCPUs (AMD EPYC).", "HSE06 single point with band energies (20 atoms, 3×3×3 k-mesh, bands at 1 k-point): 61 s on 16 vCPUs (AMD EPYC).", "HSE06 single point, 3 runs (2 k-points, cell with vacuum): from 42 min (80 atoms) to 1.8 h (120 atoms) on 32 vCPUs, summing to 3.9 h.", "Together these used 138 vCPU-hours and 5 s of an H100.", "These runs were for 5 cuts of its faces together."]}}